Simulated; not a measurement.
{"formula": "Sr8As5H", "space_group": "I-4", "property": "band gap", "method": {"name": "HSE06, without phonons or spin–orbit coupling, but for the values that name the coupling", "program": "dft", "known_error": "In our tests on 150 semiconductors to which it gave 1 to 4 eV, HSE06 missed the measured gap by 0.3 eV on average, and was up to about 1 eV too narrow in ionic ones."}, "notes": ["HSE06's band edges were sought on its k-mesh, at points where the ground state's bands lie at or near their edges, and where its own levels pointed to a narrower gap. So a place that symmetry doesn't fix is usually taken from those bands, and is only rough.", "In our tests on 16 gaps under 4 eV, HSE06 with the coupling was 0.2 eV narrower than measured on average, and it can be 1 eV narrower in an ionic crystal.", "Coordinates of k are in the reciprocal axes of the conventional cell."], "values": {"band_gap_eV": 1.99, "gap_type": "indirect", "valence_top_at": "Γ", "conduction_bottom_at": "zone-boundary point k = (0.5, 0.5, 0)", "least_direct_gap_eV": 2.22, "least_direct_gap_at": "near k = (0.13, 0, 0.27)", "band_gap_with_spin_orbit_eV": 1.93}, "structure": {"cell": {"a": 9.35, "c": 9.44}, "sites": [["Sr", "8g", 0.0671, 0.1798, 0.3036], ["Sr", "8g", 0.073, 0.3122, 0.9295], ["As", "2a", 0, 0, 0], ["As", "8g", 0.1313, 0.2494, 0.6178], ["H", "2c", 0, 0.5, 0.25]], "relaxed_in": "r²SCAN+rVV10", "starting_structure": "a calculated one from the Alexandria database"}, "ground_state": {"method": "r²SCAN+rVV10", "program": "dft", "energy_above_hull_meV_per_atom": 44, "band_gap_eV": 1.69, "magnetic_order": "none"}, "notes_on_the_results": {"notes": ["The gap with spin–orbit coupling is HSE06's, less the 0.06 eV that the coupling takes from the gap in r²SCAN on this structure."]}, "run_times": {"this_property": ["HSE06 single point with band energies (14 atoms, 3×3×3 k-mesh, bands at 7 k-points): 59 s on 16 vCPUs (Intel Xeon).", "r²SCAN single point, 2 runs (14 atoms): 12 s (3×3×3 k-mesh) and 25 s (96 k-points) on 4 vCPUs (Intel Xeon).", "r²SCAN single point with band energies, 2 runs (14 atoms, 3×3×3 k-mesh): 9 s (bands at 44 k-points) and 13 s (bands at 43 k-points) on 16 vCPUs (AMD EPYC).", "r²SCAN+SOC single point with band energies (14 atoms, 3×3×3 k-mesh, with a search for the band edges over many further k-points): 36 s on 16 vCPUs (AMD EPYC).", "Together these used 34 vCPU-minutes.", "Of these, the runs added for a study of the band edges with spin–orbit coupling (methods run: r²SCAN, r²SCAN+SOC) used 18 vCPU-minutes.", "A calculation may also rest on runs that weren't added for it."]}}